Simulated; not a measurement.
{"formula": "ZnS", "space_group": "P3m1", "property": "spin–orbit splittings at the band edges", "method": {"name": "r²SCAN with spin–orbit coupling", "program": "dft", "known_error": "In our tests on 11 semiconductors with no atom heavier than tellurium, r²SCAN's split-off energies were typically 5% under the measured ones (in Carrier and Wei, arXiv:cond-mat/0403409), while its gaps are usually too narrow, and its spin splittings have had only one test against measurement (Sakano et al., arXiv:1205.3005)."}, "notes": ["The bands, and so the gap, were made self-consistent with spin–orbit coupling, with no atom moved.", "The remaining notes are on the crystal's structure and ground state.", "The gap in r²SCAN is typically 20 to 30% too narrow, by our tests."], "values": {"r²SCAN_gap_without_the_coupling_eV": 2.72, "r²SCAN_gap_with_the_coupling_eV": 2.7, "valence_top_at": "Γ", "conduction_bottom_at": "Γ", "valence_spin_splitting_meV": 0, "valence_spin_splitting_coefficient_α_eV_Å": "under 0.05", "conduction_spin_splitting_meV": 0, "conduction_spin_splitting_coefficient_α_eV_Å": "under 0.05"}, "measured": ["Measured on ZnS (zincblende, F-43m): band gap 3.66 eV (300 K, direct).", "Measured on ZnS (sphalerite, F-43m): band gap 3.6 eV (at Γ).", "Measured on ZnS (β (cubic)): band gap 3.6 eV (direct)."], "structure": {"cell": {"a": 3.81, "c": 43.599}, "sites": [["Zn", "1a", 0, 0, 0], ["Zn", "1a", 0, 0, 0.1429], ["Zn", "1a", 0, 0, 0.2859], ["Zn", "1a", 0, 0, 0.5001], ["Zn", "1a", 0, 0, 0.7143], ["Zn", "1b", "1/3", "2/3", 0.2144], ["Zn", "1b", "1/3", "2/3", 0.4286], ["Zn", "1b", "1/3", "2/3", 0.5716], ["Zn", "1b", "1/3", "2/3", 0.7857], ["Zn", "1b", "1/3", "2/3", 0.9287], ["Zn", "1c", "2/3", "1/3", 0.0715], ["Zn", "1c", "2/3", "1/3", 0.3573], ["Zn", "1c", "2/3", "1/3", 0.643], ["Zn", "1c", "2/3", "1/3", 0.8572], ["S", "1a", 0, 0, 0.0894], ["S", "1a", 0, 0, 0.2324], ["S", "1a", 0, 0, 0.4465], ["S", "1a", 0, 0, 0.6608], ["S", "1a", 0, 0, 0.9465], ["S", "1b", "1/3", "2/3", 0.1608], ["S", "1b", "1/3", "2/3", 0.3751], ["S", "1b", "1/3", "2/3", 0.5181], ["S", "1b", "1/3", "2/3", 0.7322], ["S", "1b", "1/3", "2/3", 0.8751], ["S", "1c", "2/3", "1/3", 0.0179], ["S", "1c", "2/3", "1/3", 0.3037], ["S", "1c", "2/3", "1/3", 0.5894], ["S", "1c", "2/3", "1/3", 0.8036]], "relaxed_in": "r²SCAN", "starting_structure": "a calculated one from the Materials Project"}, "ground_state": {"method": "r²SCAN", "program": "dft", "energy_above_hull_meV_per_atom": 0, "magnetic_order": "none"}, "notes_on_the_results": {"notes": ["Without the coupling, neither edge is a threefold level that lies clear of the other bands, so no split-off energy is given.", "Spins at the valence edge: the band's two branches lie within 1 meV of each other. Near Γ they have no splitting that is linear in k, or one with a coefficient under 0.05 eV Å.", "Spins at the conduction edge: the band's two branches lie within 1 meV of each other. Near Γ they have no splitting that is linear in k, or one with a coefficient under 0.05 eV Å."]}, "run_times": {"this_property": ["r²SCAN+SOC single point with band energies (28 atoms, 36 k-points, with a search for the band edges over many further k-points): 1.7 min on 16 vCPUs (AMD EPYC)."]}}